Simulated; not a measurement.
{"formula": "RbH2PO3", "space_group": "P2_1/c", "property": "point defect", "of": {"defect": "Ba on Rb's site", "site": ["Rb", "4e", 0.0531, 0.0192, 0.2305]}, "method": {"name": "HSE06 supercell at one k-point, with the atoms held where r²SCAN left them after a search in PBEsol, and corrected for its size", "program": "VASP 6.6.1, with our DFT code for the band gap and the permittivities, and pydefect 0.10.1 for the correction"}, "notes": ["This Ba has its usual valence at a charge of +1, so at −1 the last electrons may be trapped on the host's atoms beside it. Only the nearest neighbours are listed, so longer bonds may be left out.", "The remaining notes are on the crystal's structure and ground state.", "The gap in r²SCAN is typically 20 to 30% too narrow, by our tests."], "caution": "Some of these results are doubtful; see the notes after them.", "values": {"host_band_gap_eV": 8.1, "stable_charges": [1, -1], "transition_levels": [{"charges": "+1/-1", "above_valence_band_eV": 5.98, "below_conduction_band_eV": 2.12}]}, "structure": {"cell": {"a": 7.547, "b": 8.695, "c": 12.535, "beta": 102.59}, "sites": [["Rb", "4e", 0.0531, 0.0192, 0.2305], ["Rb", "4e", 0.3992, 0.2408, 0.4875], ["H", "4e", 0.1945, 0.5906, 0.0187], ["H", "4e", 0.2676, 0.5916, 0.5487], ["H", "4e", 0.2357, 0.1505, 0.6931], ["H", "4e", 0.3704, 0.6384, 0.2444], ["P", "4e", 0.0719, 0.715, 0.0027], ["P", "4e", 0.4738, 0.5022, 0.2529], ["O", "4e", -0.0008, 0.7368, 0.1036], ["O", "4e", 0.062, 0.1891, 0.604], ["O", "4e", 0.1943, 0.6436, 0.4815], ["O", "4e", 0.3297, 0.1291, 0.7612], ["O", "4e", 0.395, 0.0052, 0.1374], ["O", "4e", 0.4497, 0.5149, 0.847]], "relaxed_in": "r²SCAN", "starting_structure": "a measured one from the Crystallography Open Database"}, "ground_state": {"method": "r²SCAN", "program": "our DFT code", "energy_above_hull_meV_per_atom": 4, "magnetic_order": "none"}, "notes_on_the_results": {"notes": ["Charges from +1 to −1 were calculated, in a supercell of 112 atoms whose images lie 11.5 Å apart. There, at one mean-value k-point, away from Γ, VASP relaxed 13 defect structures with PBEsol, and then, with r²SCAN, the best at each charge that the defect held. A relaxation stops, often at its first step in the second functional, once it is predicted to gain under 4 meV more in the first or 8 meV in the second, and that gain is counted. One that runs out of steps may have up to 50 meV left. The size correction (after Kumagai and Oba) uses a static permittivity of 4.7 to 5.6 by axis. Of two sites it is on the one that is lowest at a charge of +1, by 0.05 eV in PBEsol. Its other charges were started only there, and on another site its levels may differ.", "VASP then ran HSE06 on three of the defect's structures and on the perfect cell, with the atoms held. Those are the states that were stable in r²SCAN or might become so, and the hybrid hasn't tested any other charge. The valence-band top is the perfect cell's highest level, moved by r²SCAN's step from its k-point to the true top, and the gap of 8.1 eV is HSE06's by our DFT code.", "As the Fermi level rises through the gap, the defect's charge goes from +1 to −1. (+1/−1) lies 5.98 eV above the valence-band top and 2.12 eV below the conduction-band bottom. It takes more than one electron at once (negative U), and there the charge 0 lies 0.75 eV higher.", "Counting from the valence-band top, the study from r²SCAN's energies, in the same gap, has (+1/0) at 5.27 eV; (0/−1) unsettled at 6.52 eV. That study's energy at a charge of 0 isn't plain r²SCAN's, whose self-interaction tends to spread a carrier. The trapped electron's energy is taken from its orbital, as calculated in the same structure without that carrier.", "At a charge of +1, it has 8 O at 2.71 to 3.00 Å, 4 H at 2.88 to 3.54 Å and 1 P at 3.39 Å, where Rb had 8 O at 2.90 to 3.19 Å, 4 H at 2.96 to 3.44 Å and 1 P at 3.53 Å. At a charge of −1, it has 3 H at 2.46 to 3.33 Å, 7 O at 2.72 to 3.15 Å and 1 P at 3.73 Å, where Rb had 8 O at 2.90 to 3.19 Å, 4 H at 2.96 to 3.44 Å and 1 P at 3.53 Å (of which 1 H is now 3.43 Å away and 1 O is now 3.29 Å away), and lies 0.4 Å off the site, and one H atom has moved 2.0 Å off its site.", "With self-interaction taken out, the study in r²SCAN traps an electron 2.83 eV from the conduction-band bottom, at a charge of 0. Methods can differ by half an eV or more on such a carrier, even on one structure.", "HSE06 often makes so wide a gap too narrow, by a few tenths of an eV or, in the widest, by over 2 eV, so levels may lie further from one edge or both than is given, and one just inside the true gap may be missed."], "on_the_method": {"known_error": "Twenty donors' levels were 0.13 eV from measured ones on average, but the eight deeper than 0.1 eV were 0.3 off and the worst 1.2."}}, "run_times": {"this_property": ["Our DFT code, r²SCAN single point (56 atoms, 12 k-points): 10 s on 16 vCPUs (AMD EPYC).", "Our DFT code, HSE06 single point with band energies (56 atoms, 12 k-points, bands at 2 k-points): 3.8 min on 32 vCPUs (AMD EPYC).", "Our DFT code, r²SCAN single point with band energies (56 atoms, 24 k-points, bands at 4 k-points): 12 s on 16 vCPUs (AMD EPYC).", "Our DFT code, r²SCAN DFPT Γ-point phonons, permittivity and Born charges with their ground state (56 atoms, 12 k-points, further k-points of its own for the field's response): 2.8 min on 16 vCPUs (AMD EPYC).", "pydefect, finite-size charge corrections, 22 runs: 2 to 4 s each on 4 vCPUs, summing to 57 s.", "Its runs, timed or not, include those on the perfect crystal, and the semilocal search for the defect's structures."]}}